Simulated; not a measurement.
{"series": "A molecule breaks one of a surface atom's bonds (the proton's relay: none; the surface: Si(100)-(2×1), with one F on each dimer atom; the site: 1; the bond: to *SiF (a dimer bond); the atom's end groups: F; the atom's bonds to the solid: 3; the dopant: P)", "what_changes": "the etchant", "about": "These values are gathered from the members' own records, and the series may have further members that aren't given here. A pair of members is compared in the methods that have both. The methods disagree on it if two put it in opposite orders, each by more than any stated margin, and it's otherwise too close to tell if one is within that margin. Signs are counted likewise. A percentage is null where the mean size is within the margin. Agreement between methods doesn't show that they're right.", "quantities": [{"quantity": "the reaction energy, in eV", "methods_and_checks": ["Plane-wave PAW DFT on slabs in VASP 6.6.1, with no zero-point terms. A learned potential proposed the structures, r²SCAN+rVV10 converged them, and any other method is a single point on those. Where 17 saddles from the same search were set against experiments, mostly for small molecules on silicon and metals, r²SCAN+rVV10's energy from the gas was off by 0.38 eV on average (70% of their mean size), and too low in 16. Against seven measured activation energies of eliminations from silanes, halodisilanes and germanes in the gas, r²SCAN+rVV10 with zero-point terms was off by 0.18 eV on average (8%), and missed our mark on the changes between like reactions (0.28 eV off, or about 100% of their mean size). On those molecules ωB97M-V (7%) and CCSD(T) (5%) met our marks. The highest step of one atom's removal didn't predict the measured activation energies of eight whole etches of Si and SiO₂, and missed our mark. Three of those, all by halogens or their atoms, had a stage for which no path to a stable product was found, and the other five were off by 0.8 eV on average (about 80%). These checks, and any counts of repeated searches, are from calculations in our DFT code, another code. The quickest 26 of 28 steps that were searched afresh in both codes had the same sort of outcome, though in one a search found only a part of the path. Their r²SCAN+rVV10 barriers and other energies differed by a mean 0.018 eV (under 2%), and by at most 0.05 eV but for two reaction energies (0.13 and 0.28 eV), whose searches probably found different products. The other 2 weren't compared. RPBE has no dispersion term, so can put a state that dispersion binds, as it does a large adsorbed molecule, far too high. The methods' agreement is therefore also counted without it."], "members": [{"member": "F₂", "note": "Its own record lists a doubt.", "r²SCAN+rVV10": -8.4, "HSE06-D3(BJ)": -8.07, "rev-vdW-DF2": -7.85, "RPBE": -7.12}, {"member": "HF", "note": "Its own record lists a doubt.", "r²SCAN+rVV10": -1.56, "HSE06-D3(BJ)": -1.26, "rev-vdW-DF2": -1.34, "RPBE": -0.79}], "agreement": {"margin": 0.03, "all methods but RPBE": {"on_each_member's_sign": {"agree": 2, "disagree": 0}, "on_each_pair's_order": {"agree": 1, "disagree": 0}}, "all methods": {"on_each_member's_sign": {"agree": 2, "disagree": 0}, "on_each_pair's_order": {"agree": 1, "disagree": 0}}, "HSE06-D3(BJ) against r²SCAN+rVV10": {"on_each_member's_sign": {"agree": 2, "disagree": 0}, "on_each_pair's_order": {"agree": 1, "disagree": 0}, "mean_difference": 0.315, "mean_absolute_difference_as_percent_of_the_mean_size": 6.3, "mean_absolute_difference_in_changes_between_members_as_percent_of_their_mean_size": 0.4}, "rev-vdW-DF2 against r²SCAN+rVV10": {"on_each_member's_sign": {"agree": 2, "disagree": 0}, "on_each_pair's_order": {"agree": 1, "disagree": 0}, "mean_difference": 0.385, "mean_absolute_difference_as_percent_of_the_mean_size": 7.7, "mean_absolute_difference_in_changes_between_members_as_percent_of_their_mean_size": 4.8}, "RPBE against r²SCAN+rVV10": {"on_each_member's_sign": {"agree": 2, "disagree": 0}, "on_each_pair's_order": {"agree": 1, "disagree": 0}, "mean_difference": 1.03, "mean_absolute_difference_as_percent_of_the_mean_size": 20.6, "mean_absolute_difference_in_changes_between_members_as_percent_of_their_mean_size": 7.5}}}]}